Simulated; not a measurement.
{"formula": "Ag2CoTi2S6", "space_group": "C2/m", "property": "Bader charges", "method": {"name": "r²SCAN, with Bader's analysis of the density", "program": "our DFT code", "known_error": "In our tests on over 100 crystals, our DFT code's and VASP's mean charges of an element differed by 0.01 e in the median, and by about 0.3 e at most, in perchlorates, where our DFT code's match a calculation with all the electrons."}, "notes": ["A Bader charge is not an oxidation state: in a salt it's usually smaller, and in an alloy it also counts how the atoms share the space.", "Our own script averages the atoms' charges, and gives any maximum of the density on a bond between two like atoms of a non-metal or metalloid to those atoms.", "The remaining notes are on the crystal's structure and ground state.", "r²SCAN can choose the wrong magnetic order, or give one to a crystal that really has none."], "caution": "The crystal's structure or ground state is in some doubt; see the notes after the results.", "structure": {"cell": {"a": 5.884, "b": 10.367, "c": 7.259, "beta": 96.84}, "sites": [["Ag", "4g", 0, 0.1488, 0], ["Co", "2c", 0, 0, 0.5], ["Ti", "4h", 0, 0.3527, 0.5], ["S", "4i", 0.3417, 0, 0.7015], ["S", "8j", 0.1252, 0.1606, 0.322]], "relaxed_in": "r²SCAN", "starting_structure": "a calculated one from the Alexandria database"}, "values": {"mean_charges_e": {"Ag": 0.42, "Co": 0.83, "Ti": 1.79, "S": -0.87}, "mean_basin_volumes_Å3": {"Ag": 25.4, "Co": 9.2, "Ti": 9.1, "S": 23.6}}, "ground_state": {"method": "r²SCAN", "program": "our DFT code", "energy_above_hull_meV_per_atom": 70, "magnetic_order": "antiferromagnetic"}, "notes_on_the_results": {"notes": ["The remaining notes are on the crystal's structure and ground state.", "Without a U, the gap in r²SCAN of a compound with moments on an open d shell can be several times too narrow."]}, "run_times": {"this_property": ["Our DFT code, r²SCAN single point with Bader charges (22 atoms, 96 k-points, spin-polarised): 77 s on 16 vCPUs (AMD EPYC)."]}}